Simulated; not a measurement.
{"material": "amorphous SiO₂/largely crystalline HfO₂ with an oxide layer of 75% Li and 25% Y", "family": "dipole layers between amorphous silica and largely crystalline hafnia", "design": {"dopant": "Y", "codopant": "Li", "share": 75}, "added_cations_1e14_per_cm2": {"Li": 5.44, "Y": 1.81}, "method": "Learned potentials made this structure. NEP89 quenched the two films, and PET-MAD relaxed them, and then, with every mass set to 25 u, melted the middle of the stack at 5000 K, held it at 3200 K for 4.5 ps, cooled it to 1400 K in 9 ps and then to 100 K, and relaxed it. r²SCAN at 500 eV (PAW, Γ point, dipole correction) then relaxed it for up to 12 steps, towards 0.12 eV/Å. Atoms tagged 0 stayed where the potentials put them, and those tagged 2 moved as one body. The undoped stacks' and crystalline oxides' values were calculated beforehand in the DFT code, with the same PAW files. A threshold shift is the vacuum step of a blank, which is the same stack with a layer of HfO₂, less this stack's.", "check_against_measurements": "This method missed its check: for six elements, differences between mean shifts were 0.32 V off, where 0.25 was allowed and predicting no change gives 0.44. That supports a large change's direction, and not its size. The other quantities are unchecked. No measured shift was compared for Li. Measured with Y alone, in other stacks: −0.14 V for 0.1 nm of its oxide, and −0.22 V for 0.7 nm (Zheng et al., IEEE Transactions on Electron Devices, 2022).", "limits": "There is no silicon channel, gate metal or fixed charge, and the layer was put at the interface by hand. The potentials have no explicit long-range electrostatics. PET-MAD's energies favour large dipoles more than r²SCAN's do, so it probably exaggerates differences between layers. The slab's free faces can set its gap. The melt's height is fixed by an assumed volume for each oxide, which the added thickness mostly repeats.", "note": "This is one small glass. Its step scatters from glass to glass by 0.6 to 1.2 V, depending on the layer, so only the mean of many is a prediction. A state's shares are as the DFT code divides it among the atoms, and another division would give other shares.", "zero_of_the_shifts": "The blank only adds HfO₂ to HfO₂, which should shift nothing, yet its vacuum step lies 0.26 ± 0.05 V from that of the stack with no layer, for an unknown cause. So the zero of these shifts is unsure by about that much, and those from the blank were mostly more negative than the measured ones.", "threshold_shift_of_all_cells_V": {"mean": -0.751, "standard_error": 0.082, "cells": 127, "mean_from_the_stack_with_no_layer": -0.49}, "r2SCAN": {"vacuum_step_hafnia_less_silica_eV": 0.15, "slab_gap_eV": 4.144, "highest_filled_state_shares": {"O": 0.96, "Si": 0.0, "Hf": 0.04, "Li": 0.0, "Y": 0.0}, "lowest_empty_state_shares": {"O": 0.69, "Si": 0.29, "Hf": 0.0, "Li": 0.02, "Y": 0.0}, "threshold_shift_V": -1.157, "largest_force_left_eV_per_angstrom": 0.311, "dopants": {"Li": {"effective_coordination_number": 3.14, "oxygen_bond_angstrom": 1.975, "share_of_its_oxygens_on_Si": 0.83, "share_of_its_oxygens_on_Hf": 0.22}, "Y": {"effective_coordination_number": 5.58, "oxygen_bond_angstrom": 2.276, "share_of_its_oxygens_on_Si": 0.42, "share_of_its_oxygens_on_Hf": 0.75}}, "Si_O_Si_bridges": 42, "oxygens_on_one_Si": 13, "O_O_bonds": 0}, "structure_from_the_learned_potentials": {"cell_angstrom": [10.5, 10.5, 28.0], "elements": "O Si O Si O O O O O O Si O Si O O O O Si O Si O O O Si O O Si O O O O Si Si Si O O Si O Si O O O O O O O Si Si Si O Si O Si Si O Si O O O O Si O Si Si O O O O O O Si O O Hf O O Hf Hf Hf Hf O Hf O O Hf O Hf Hf Hf Hf O Hf O O O Hf O O Hf Hf O O O O O O O O O O O Hf Hf O O O O O Hf O Hf Hf O Hf Hf O O O Hf O O O O O O O Hf O O O O O O O O Li Y Li Li Li Y O O Li O O O Li", "tags": "01110011101001001010010001100110000011100011000111010000011110111111101121121222211212222111122112211222212212121121222121121112222112111112121111111111111111", "positions_angstrom": [[3.092, 1.121, 7.652], [5.476, 3.942, 15.349], [5.362, 5.964, 9.903], [8.639, 6.919, 13.058], [2.183, 6.984, 5.861], [3.866, 6.94, 7.902], [1.788, 2.264, 9.617], [9.646, 9.838, 10.565], [5.257, 2.979, 14.082], [9.058, 6.115, 8.57], [0.776, 10.074, 11.054], [5.565, 9.463, 7.494], [1.804, 0.98, 8.618], [0.361, 6.248, 10.657], [3.583, 2.873, 5.838], [0.832, 9.074, 6.5], [0.04, 4.288, 8.912], [8.568, 6.41, 7.06], [1.592, 10.196, 9.603], [7.041, 9.083, 8.056], [3.903, 4.361, 8.135], [9.478, 5.522, 12.763], [1.005, 6.893, 8.173], [4.42, 4.039, 6.621], [9.868, 6.897, 6.171], [4.616, 9.584, 12.655], [8.212, 9.141, 10.992], [9.535, 0.22, 5.492], [8.294, 2.97, 8.121], [0.71, 3.83, 11.706], [9.66, 9.687, 17.616], [8.001, 0.454, 6.024], [0.483, 0.132, 6.226], [3.167, 1.306, 6.047], [6.786, 10.088, 5.286], [8.024, 4.979, 6.437], [4.506, 5.568, 11.345], [7.032, 8.467, 15.298], [5.878, 0.036, 12.655], [7.524, 7.674, 7.302], [7.779, 2.079, 5.846], [0.487, 0.898, 7.673], [7.323, 8.919, 9.613], [8.174, 4.389, 10.417], [7.997, 10.326, 7.554], [5.934, 3.531, 6.828], [3.774, 6.914, 6.257], [9.103, 3.575, 9.439], [4.65, 2.751, 12.539], [1.387, 9.006, 12.016], [7.532, 3.424, 6.77], [4.441, 6.6, 12.524], [3.947, 5.738, 9.008], [5.308, 9.598, 5.897], [4.627, 8.132, 5.546], [0.841, 7.464, 6.649], [4.285, 0.281, 5.48], [0.796, 1.066, 11.757], [7.277, 10.021, 11.936], [5.045, 3.082, 16.674], [0.759, 2.443, 10.888], [4.343, 5.45, 5.793], [0.102, 5.902, 9.128], [7.278, 10.028, 15.355], [5.625, 1.526, 12.03], [3.123, 2.469, 12.533], [5.127, 4.127, 11.753], [3.096, 5.553, 10.381], [9.746, 2.241, 10.145], [1.712, 0.873, 5.415], [0.517, 5.427, 12.09], [6.42, 0.316, 14.219], [3.77, 3.044, 20.707], [10.064, 8.618, 15.84], [1.461, 8.293, 15.283], [8.971, 8.291, 22.661], [3.028, 8.265, 16.758], [10.268, 3.04, 22.29], [2.356, 8.292, 21.189], [5.02, 3.04, 22.291], [6.491, 10.04, 20.899], [8.791, 1.225, 17.346], [8.867, 10.426, 15.377], [9.02, 6.539, 20.704], [0.711, 10.142, 18.792], [8.971, 1.293, 22.661], [10.268, 6.539, 22.289], [10.269, 10.039, 22.29], [7.605, 1.29, 21.186], [3.423, 4.804, 17.375], [4.847, 1.418, 18.632], [6.133, 2.993, 18.583], [7.585, 2.896, 17.232], [9.02, 10.039, 20.704], [3.722, 8.293, 22.665], [5.975, 6.779, 15.091], [6.902, 4.672, 15.245], [3.721, 4.797, 22.666], [2.355, 4.793, 21.19], [5.866, 6.473, 18.757], [6.699, 8.326, 19.111], [0.912, 4.79, 22.712], [3.721, 1.293, 22.664], [8.971, 4.792, 22.662], [1.243, 6.542, 20.901], [1.947, 6.213, 16.854], [9.022, 3.04, 20.703], [6.164, 8.289, 22.71], [1.826, 10.098, 17.135], [6.493, 3.04, 20.901], [10.07, 1.36, 18.921], [5.019, 10.039, 22.291], [3.277, 1.099, 17.264], [6.842, 0.144, 16.822], [6.164, 1.29, 22.712], [9.43, 7.768, 14.156], [1.242, 3.04, 20.902], [1.242, 10.042, 20.901], [7.606, 4.79, 21.186], [10.098, 4.718, 18.51], [2.355, 1.291, 21.19], [0.745, 6.366, 18.492], [1.578, 8.219, 18.987], [7.605, 8.291, 21.186], [5.948, 10.158, 18.635], [4.85, 4.609, 18.75], [7.368, 1.191, 19.08], [3.77, 10.041, 20.706], [5.019, 6.539, 22.29], [6.492, 6.54, 20.899], [3.771, 6.543, 20.706], [2.078, 4.84, 19.046], [2.034, 1.268, 19.077], [0.913, 8.29, 22.714], [2.362, 3.049, 17.187], [4.31, 9.646, 17.596], [0.719, 3.005, 18.447], [7.3, 4.865, 19.041], [4.192, 7.88, 15.179], [0.913, 1.289, 22.714], [9.882, 6.949, 16.99], [6.164, 4.789, 22.712], [4.132, 6.886, 17.834], [8.503, 7.673, 11.588], [10.112, 2.644, 16.784], [5.192, 1.381, 15.132], [8.419, 4.944, 17.055], [2.564, 1.373, 13.846], [7.764, 4.422, 12.248], [9.333, 0.714, 9.007], [2.999, 8.11, 13.192], [7.144, 6.486, 13.434], [6.729, 6.47, 16.977], [1.27, 6.321, 14.957], [3.487, 0.928, 15.386], [4.431, 5.208, 15.492], [1.546, 6.101, 13.093], [7.378, 6.004, 9.968]]}, "structure_after_r2SCAN": {"cell_angstrom": [10.5, 10.5, 28.0], "elements": "O Si O Si O O O O O O Si O Si O O O O Si O Si O O O Si O O Si O O O O Si Si Si O O Si O Si O O O O O O O Si Si Si O Si O Si Si O Si O O O O Si O Si Si O O O O O O Si O O Hf O O Hf Hf Hf Hf O Hf O O Hf O Hf Hf Hf Hf O Hf O O O Hf O O Hf Hf O O O O O O O O O O O Hf Hf O O O O O Hf O Hf Hf O Hf Hf O O O Hf O O O O O O O Hf O O O O O O O O Li Y Li Li Li Y O O Li O O O Li", "tags": "01110011101001001010010001100110000011100011000111010000011110111111101121121222211212222111122112211222212212121121222121121112222112111112121111111111111111", "positions_angstrom": [[3.092, 1.121, 7.652], [4.862, 3.559, 14.96], [5.369, 5.813, 9.923], [8.561, 6.806, 12.902], [2.183, 6.984, 5.861], [3.866, 6.94, 7.902], [1.894, 2.239, 9.6], [9.518, 9.724, 10.516], [4.431, 2.562, 13.757], [9.058, 6.115, 8.57], [0.64, 9.945, 10.983], [5.565, 9.463, 7.494], [1.804, 0.98, 8.618], [0.352, 6.183, 10.601], [3.583, 2.873, 5.838], [0.832, 9.074, 6.5], [0.078, 4.26, 8.797], [8.568, 6.41, 7.06], [1.506, 10.18, 9.581], [7.041, 9.083, 8.056], [3.903, 4.361, 8.135], [9.596, 5.518, 12.777], [1.005, 6.893, 8.173], [4.42, 4.039, 6.621], [9.868, 6.897, 6.171], [4.46, 9.145, 12.248], [8.092, 9.029, 10.95], [9.535, 0.22, 5.492], [8.294, 2.97, 8.121], [0.626, 3.746, 11.666], [8.986, 9.329, 17.371], [8.001, 0.454, 6.024], [0.483, 0.132, 6.226], [3.167, 1.306, 6.047], [6.786, 10.088, 5.286], [8.024, 4.979, 6.437], [4.465, 5.366, 11.296], [6.581, 8.121, 14.735], [5.577, -0.26, 12.388], [7.524, 7.674, 7.302], [7.779, 2.079, 5.846], [0.487, 0.898, 7.673], [7.194, 8.883, 9.596], [8.325, 4.275, 10.458], [7.997, 10.326, 7.554], [5.934, 3.531, 6.828], [3.774, 6.914, 6.257], [9.232, 3.454, 9.443], [4.172, 2.423, 12.152], [1.224, 8.813, 11.88], [7.532, 3.424, 6.77], [4.555, 6.233, 12.605], [3.947, 5.738, 9.008], [5.308, 9.598, 5.897], [4.627, 8.132, 5.546], [0.841, 7.464, 6.649], [4.285, 0.281, 5.48], [0.662, 0.874, 11.795], [7.112, 9.893, 11.875], [4.409, 2.705, 16.283], [1.066, 2.312, 11.036], [4.343, 5.45, 5.793], [0.099, 5.853, 9.07], [6.784, 9.656, 15.033], [5.111, 1.17, 11.712], [2.593, 2.223, 11.996], [4.73, 3.791, 11.47], [3.066, 5.64, 10.37], [9.942, 2.14, 10.078], [1.712, 0.873, 5.415], [0.538, 5.328, 11.986], [5.919, 0.075, 13.977], [3.244, 2.642, 20.314], [9.861, 8.538, 15.617], [1.224, 7.956, 14.89], [8.444, 7.889, 22.268], [2.621, 7.799, 16.404], [9.741, 2.638, 21.896], [1.83, 7.89, 20.795], [4.493, 2.638, 21.898], [5.965, 9.638, 20.506], [8.178, 0.845, 17.017], [8.334, 10.205, 15.128], [8.493, 6.137, 20.31], [0.059, 9.77, 18.491], [8.444, 0.891, 22.268], [9.741, 6.137, 21.896], [9.742, 9.637, 21.897], [7.078, 0.888, 20.792], [2.915, 4.387, 17.01], [4.229, 1.03, 18.193], [5.518, 2.575, 18.226], [6.887, 2.434, 16.796], [8.493, 9.637, 20.311], [3.195, 7.891, 22.271], [5.621, 6.354, 14.59], [6.33, 4.149, 14.705], [3.195, 4.395, 22.272], [1.829, 4.391, 20.796], [5.46, 6.041, 18.298], [6.124, 7.928, 18.706], [0.385, 4.388, 22.318], [3.195, 0.891, 22.271], [8.445, 4.39, 22.269], [0.716, 6.14, 20.507], [1.504, 5.821, 16.476], [8.495, 2.638, 20.31], [5.638, 7.887, 22.316], [0.97, 9.742, 16.671], [5.966, 2.638, 20.507], [9.504, 1.031, 18.542], [4.492, 9.637, 21.897], [2.604, 0.678, 16.868], [6.247, -0.381, 16.515], [5.637, 0.888, 22.319], [9.18, 7.909, 13.85], [0.716, 2.638, 20.509], [0.716, 9.64, 20.508], [7.079, 4.388, 20.793], [9.574, 4.433, 18.086], [1.828, 0.89, 20.796], [0.266, 6.038, 18.079], [1.094, 7.877, 18.61], [7.078, 7.889, 20.793], [5.315, 9.753, 18.306], [4.334, 4.217, 18.395], [6.764, 0.788, 18.708], [3.244, 9.639, 20.312], [4.492, 6.137, 21.896], [5.965, 6.138, 20.506], [3.244, 6.141, 20.312], [1.549, 4.432, 18.656], [1.458, 0.839, 18.687], [0.387, 7.888, 22.32], [1.753, 2.644, 16.796], [3.606, 9.294, 17.316], [0.148, 2.679, 18.081], [6.806, 4.405, 18.631], [3.916, 7.558, 14.939], [0.387, 0.888, 22.32], [9.608, 6.805, 16.571], [5.637, 4.387, 22.318], [3.693, 6.44, 17.474], [8.318, 7.489, 11.405], [9.42, 2.399, 16.463], [4.554, 0.984, 14.843], [7.922, 4.334, 16.629], [1.942, 0.979, 13.434], [7.953, 4.3, 12.337], [9.349, 0.691, 9.018], [2.795, 7.839, 13.022], [7.21, 6.034, 13.25], [6.329, 5.997, 16.514], [0.857, 6.088, 14.661], [2.839, 0.438, 14.98], [3.93, 4.878, 15.152], [1.67, 5.9, 12.928], [7.494, 5.904, 10.068]]}, "run_times": ["melt and quench of 2 cells with the learned potential PET-MAD, 64 runs (158 atoms): 1,985 to 5,179 s each on 4 vCPUs (AMD EPYC, Intel Xeon).", "r²SCAN relaxation, 127 runs (158 atoms): 90 to 595 s each on 16 vCPUs (AMD EPYC, Intel Xeon).", "HSE06 single point, 4 runs (158 atoms): 403 to 1,016 s each on 16 vCPUs (AMD EPYC, Intel Xeon)."]}